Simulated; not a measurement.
{"material": "amorphous Si₀.₈Zn₀.₂O₁.₈ on 4H-SiC", "family": "amorphous insulators on GaN and silicon carbide", "design": {"channel": "4H-SiC", "host": "Si", "guest": "Zn", "share": 0.2, "nitrogen": 0}, "what": "one cell of amorphous Si₀.₈Zn₀.₂O₁.₈", "formula": "Zn8O72Si32", "method": "Quenched from the melt with the learned potential PET-MAD, which also gave the vibrations, and relaxed with its cell in r²SCAN (our DFT code). The gap with vibrations is from one snapshot, so its difference from the gap at rest is noisy. A gap is at Γ. It passes over one filled level for every 20 anions, and up to as many empty ones that are spread over fewer than ten atoms. The optical permittivity is from r²SCAN in VASP.", "check_against_measurements": {"summary": "Barriers for holes were compared with 18 photoemission values from three groups, mostly of simple oxides on GaN. A change of insulator within one group's values was 0.63 eV off, against 1.03 eV for predicting no change, but among the metal oxides alone it was hardly better than predicting no change. Barriers for electrons failed the same check (1.6 eV off, no better than no change), and oxynitrides, the interface's own dipole and the other properties are unchecked.", "properties": {"barrier for holes": {"bar": "missed, with an error in a change of 0.63 eV, where 0.5 was allowed and predicting no change gives 1.03", "least_change_taken_as_resolved": "0.65 eV"}}, "failed": {"barrier for electrons": "an error in a change of 1.63 eV, against a bar of 0.50 and 1.60 for predicting no change"}}, "known_limit": "Against 12 measured cases on GaN and SiC, ten of this method's conduction edges were within about 0.8 eV, as often high as low. MgO's was about 3 eV too low, and that of an oxide of Al and Ti 1.5 eV too high. So a change in the barrier for electrons between insulators was no better than predicting none.", "caveats": ["By our own rule, a cell is partly crystallised if its cations' strongest Bragg peak is over half a perfect crystal's. Glassy ones have 0.15 to 0.4 of it, and some lie between.", "The hybrid's gaps of these glasses can miss those of real films by about 2 eV either way. Silica's is 9.9 eV against a measured 8.9 (Afanas'ev and Stesmans, 2000), and MgO's barriers on GaN are 2.3 eV for holes and 0.1 for electrons, against a measured 1.2 and 2.8 (Supardan and colleagues, 2019)."], "quench_ps": 13.8, "partly_crystallised": false, "density_g_cm3": 2.627, "optical_permittivity_zz": 2.315, "gap_ev": {"r2scan": 4.428, "hse06": 5.68, "dielectric_dependent_pbe0": 8.348, "dielectric_dependent_pbe0_with_vibrations": 8.153}, "cations": {"Si": {"anions_around": 4.0, "median_bond_angstrom": 1.619}, "Zn": {"anions_around": 3.75, "median_bond_angstrom": 1.97}}, "largest_force_left_ev_angstrom": 0.044, "structure_from_learned_potential": {"lattice_angstrom": [[11.824, 0.0, 0.0], [0.0, 11.824, 0.0], [0.0, 0.0, 11.824]], "sites_fractional": [["O", 0.6556, 0.0962, 0.6854], ["Si", 0.4102, 0.1145, 0.1493], ["Si", 0.9137, 0.1918, 0.9581], ["Si", 0.8852, 0.2881, 0.4892], ["Si", 0.9861, 0.0605, 0.7501], ["O", 0.4962, 0.3853, 0.2146], ["O", 0.5753, 0.8278, 0.4343], ["O", 0.54, 0.8293, 0.6514], ["Si", 0.0936, 0.3611, 0.6454], ["O", 0.269, 0.8098, 0.1232], ["O", 0.3498, 0.4974, 0.6127], ["Zn", 0.2684, 0.0826, 0.3306], ["Si", 0.6904, 0.6118, 0.0795], ["O", 0.3659, 0.8401, 0.5079], ["O", 0.7142, 0.1491, 0.2719], ["O", 0.3602, 0.4841, 0.0684], ["O", 0.2041, 0.628, 0.0095], ["O", 0.689, 0.7314, 0.0114], ["O", 0.4804, 0.6518, 0.5219], ["Si", 0.2361, 0.9364, 0.077], ["Si", 0.0696, 0.9247, 0.4088], ["Si", 0.2404, 0.8245, 0.5628], ["Si", 0.7742, 0.62, 0.3356], ["Si", 0.4886, 0.4463, 0.0898], ["O", 0.8888, 0.8757, 0.109], ["O", 0.1806, 0.4087, 0.9754], ["Zn", 0.6869, 0.1698, 0.4257], ["O", 0.7842, 0.9215, 0.9155], ["O", 0.8978, 0.5596, 0.3364], ["Si", 0.2078, 0.5149, 0.3155], ["O", 0.2137, 0.929, 0.646], ["Si", 0.6999, 0.8056, 0.8957], ["O", 0.9718, 0.9452, 0.5001], ["O", 0.4575, 0.2119, 0.6381], ["O", 0.7678, 0.5164, 0.0175], ["O", 0.7764, 0.7457, 0.3916], ["Zn", 0.7534, 0.0377, 0.7912], ["O", 0.9005, 0.0823, 0.0365], ["Zn", 0.692, 0.6176, 0.7214], ["O", 0.2308, 0.6175, 0.23], ["Si", 0.2683, 0.5125, 0.9703], ["O", 0.9756, 0.333, 0.5787], ["Si", 0.0143, 0.862, 0.1618], ["Si", 0.2301, 0.565, 0.5745], ["O", 0.7547, 0.9519, 0.49], ["O", 0.3263, 0.1167, 0.4812], ["O", 0.1531, 0.8266, 0.4558], ["O", 0.5201, 0.0554, 0.1994], ["Si", 0.6961, 0.4623, 0.5224], ["Si", 0.9518, 0.4424, 0.2886], ["O", 0.7013, 0.0133, 0.089], ["O", 0.549, 0.1936, 0.8467], ["O", 0.3608, 0.2082, 0.2425], ["O", 0.2046, 0.29, 0.6082], ["O", 0.9057, 0.4179, 0.1628], ["Si", 0.7017, 0.8617, 0.3996], ["O", 0.0483, 0.9744, 0.8297], ["O", 0.5646, 0.5592, 0.0851], ["O", 0.6934, 0.5314, 0.4028], ["O", 0.7536, 0.7361, 0.7964], ["O", 0.3165, 0.5311, 0.8466], ["O", 0.5515, 0.1049, 0.4671], ["O", 0.4196, 0.1672, 0.0273], ["O", 0.9218, 0.3311, 0.365], ["O", 0.3041, 0.0251, 0.167], ["O", 0.1027, 0.9524, 0.1089], ["O", 0.8938, 0.1432, 0.8285], ["Si", 0.1918, 0.6962, 0.1261], ["Si", 0.4847, 0.8825, 0.7668], ["Si", 0.4898, 0.7889, 0.5304], ["O", 0.0562, 0.1283, 0.6588], ["O", 0.967, 0.4539, 0.9485], ["O", 0.0863, 0.4588, 0.2917], ["O", 0.7328, 0.6345, 0.2066], ["O", 0.1248, 0.4952, 0.6234], ["O", 0.7523, 0.3332, 0.503], ["Si", 0.4577, 0.2561, 0.9279], ["Si", 0.5319, 0.1283, 0.7273], ["Si", 0.8212, 0.9725, 0.0418], ["Zn", 0.3875, 0.6601, 0.8049], ["O", 0.0733, 0.355, 0.7799], ["O", 0.06, 0.7346, 0.1393], ["O", 0.222, 0.5678, 0.4395], ["O", 0.0397, 0.2428, 0.9663], ["O", 0.4544, 0.0153, 0.7476], ["O", 0.2717, 0.9648, 0.9532], ["O", 0.4465, 0.2978, 0.4236], ["O", 0.7638, 0.5259, 0.6183], ["O", 0.8738, 0.0044, 0.6772], ["O", 0.5251, 0.5874, 0.729], ["Si", 0.8642, 0.421, 0.0323], ["Si", 0.4463, 0.1801, 0.4995], ["Si", 0.4819, 0.5442, 0.6064], ["Zn", 0.2069, 0.9379, 0.8114], ["O", 0.5634, 0.4454, 0.5585], ["O", 0.007, 0.8828, 0.2958], ["O", 0.8581, 0.1495, 0.4956], ["O", 0.8258, 0.2927, 0.9931], ["O", 0.581, 0.8681, 0.865], ["O", 0.5261, 0.3566, 0.994], ["Si", 0.657, 0.0416, 0.216], ["Si", 0.8647, 0.0148, 0.54], ["O", 0.2357, 0.6955, 0.6194], ["O", 0.3717, 0.814, 0.7972], ["Si", 0.0687, 0.3673, 0.9143], ["Zn", 0.3281, 0.3257, 0.7051], ["Si", 0.4033, 0.3305, 0.2985], ["Zn", 0.1867, 0.0985, 0.5719], ["O", 0.2966, 0.4124, 0.3043], ["O", 0.6889, 0.9241, 0.2805], ["O", 0.1324, 0.0455, 0.3994], ["O", 0.3528, 0.2938, 0.8545]]}, "structure_after_r2scan": {"lattice_angstrom": [[12.189, 0.115, -0.28], [0.115, 11.347, 0.003], [-0.28, 0.003, 11.769]], "sites_fractional": [["O", 0.6536, 0.1101, 0.6772], ["Si", 0.4214, 0.0973, 0.1575], ["Si", 0.9165, 0.2031, 0.9418], ["Si", 0.8844, 0.283, 0.4974], ["Si", 0.9917, 0.0474, 0.7473], ["O", 0.4866, 0.4061, 0.2222], ["O", 0.5781, 0.83, 0.4393], ["O", 0.5359, 0.8204, 0.6551], ["Si", 0.0909, 0.3728, 0.6525], ["O", 0.2599, 0.8038, 0.1264], ["O", 0.3529, 0.4861, 0.5959], ["Zn", 0.2647, 0.0836, 0.3321], ["Si", 0.6944, 0.6221, 0.0862], ["O", 0.3698, 0.8487, 0.5025], ["O", 0.696, 0.141, 0.3116], ["O", 0.376, 0.4979, 0.0442], ["O", 0.2123, 0.6351, 0.9808], ["O", 0.6859, 0.7506, 0.0257], ["O", 0.4789, 0.6474, 0.5124], ["Si", 0.2345, 0.938, 0.0801], ["Si", 0.0719, 0.92, 0.3989], ["Si", 0.2506, 0.8294, 0.5575], ["Si", 0.7762, 0.6106, 0.345], ["Si", 0.4951, 0.4519, 0.0913], ["O", 0.8923, 0.8897, 0.1038], ["O", 0.1888, 0.407, 0.9737], ["Zn", 0.6726, 0.1402, 0.47], ["O", 0.768, 0.9411, 0.9195], ["O", 0.8976, 0.55, 0.3459], ["Si", 0.1948, 0.5015, 0.301], ["O", 0.223, 0.9342, 0.644], ["Si", 0.6905, 0.8182, 0.9048], ["O", 0.9692, 0.9322, 0.4806], ["O", 0.4535, 0.2299, 0.6438], ["O", 0.7761, 0.5357, 0.0178], ["O", 0.7774, 0.7333, 0.4151], ["Zn", 0.7609, 0.0424, 0.7752], ["O", 0.8937, 0.1015, 0.0304], ["Zn", 0.6722, 0.6274, 0.725], ["O", 0.2031, 0.5959, 0.2016], ["Si", 0.2742, 0.5102, 0.9526], ["O", 0.9792, 0.3356, 0.5812], ["Si", 0.0187, 0.8663, 0.1462], ["Si", 0.237, 0.5609, 0.5565], ["O", 0.7547, 0.9494, 0.4992], ["O", 0.3105, 0.1393, 0.4833], ["O", 0.1589, 0.8238, 0.4542], ["O", 0.5252, 0.0259, 0.2101], ["Si", 0.6966, 0.4607, 0.5287], ["Si", 0.9458, 0.4285, 0.2935], ["O", 0.7094, 0.034, 0.1081], ["O", 0.5569, 0.1894, 0.8515], ["O", 0.3826, 0.2019, 0.2442], ["O", 0.1978, 0.287, 0.6452], ["O", 0.896, 0.4072, 0.1657], ["Si", 0.7031, 0.8524, 0.4092], ["O", 0.0597, 0.9637, 0.8308], ["O", 0.576, 0.5617, 0.0857], ["O", 0.6953, 0.5184, 0.4016], ["O", 0.7407, 0.7419, 0.8084], ["O", 0.3051, 0.5167, 0.8211], ["O", 0.5253, 0.1015, 0.478], ["O", 0.4402, 0.1427, 0.0332], ["O", 0.9139, 0.3161, 0.3692], ["O", 0.3085, 0.0199, 0.1746], ["O", 0.1053, 0.964, 0.1064], ["O", 0.9009, 0.1404, 0.8159], ["Si", 0.1829, 0.6912, 0.1019], ["Si", 0.4807, 0.8839, 0.7651], ["Si", 0.4902, 0.7896, 0.5266], ["O", 0.0498, 0.1129, 0.6491], ["O", 0.9815, 0.4747, 0.9741], ["O", 0.0769, 0.4404, 0.2975], ["O", 0.7372, 0.6392, 0.2156], ["O", 0.1315, 0.5004, 0.6052], ["O", 0.7596, 0.3309, 0.5217], ["Si", 0.4704, 0.2428, 0.9405], ["Si", 0.5331, 0.1376, 0.7242], ["Si", 0.816, 0.9914, 0.0457], ["Zn", 0.3748, 0.6545, 0.7808], ["O", 0.0588, 0.3957, 0.7826], ["O", 0.0559, 0.738, 0.0985], ["O", 0.2251, 0.5662, 0.4205], ["O", 0.04, 0.25, 0.9549], ["O", 0.4573, 0.0213, 0.7353], ["O", 0.2719, 0.9654, 0.9579], ["O", 0.4363, 0.3138, 0.4271], ["O", 0.7518, 0.542, 0.6231], ["O", 0.8828, 0.9809, 0.6776], ["O", 0.514, 0.5796, 0.7246], ["Si", 0.87, 0.4348, 0.0319], ["Si", 0.4321, 0.1939, 0.506], ["Si", 0.4812, 0.5345, 0.5968], ["Zn", 0.2153, 0.9308, 0.8112], ["O", 0.5688, 0.4369, 0.5574], ["O", 0.0223, 0.8636, 0.2828], ["O", 0.8599, 0.1415, 0.5084], ["O", 0.8336, 0.3142, 0.9637], ["O", 0.5703, 0.8739, 0.8708], ["O", 0.5363, 0.3443, 0.0137], ["Si", 0.6585, 0.0347, 0.2336], ["Si", 0.8739, 0.0014, 0.5396], ["O", 0.255, 0.6927, 0.6112], ["O", 0.3701, 0.8168, 0.7929], ["Si", 0.0691, 0.3841, 0.9187], ["Zn", 0.324, 0.3493, 0.731], ["Si", 0.4012, 0.3348, 0.2955], ["Zn", 0.1874, 0.1096, 0.5807], ["O", 0.2817, 0.3957, 0.2839], ["O", 0.7005, 0.9069, 0.2843], ["O", 0.1288, 0.0457, 0.3893], ["O", 0.3633, 0.2877, 0.8731]]}, "run_times": ["r²SCAN and HSE06 on the channel's crystal in our DFT code (8 atoms): 8 s on 16 vCPUs (Intel Xeon).", "melt, quench and vibrations of the glass with PET-MAD, 6 runs (112 atoms): 1,899 to 2,480 s each on 4 vCPUs (AMD EPYC).", "r²SCAN relaxation of the glass in our DFT code, 6 runs (112 atoms): 128 to 332 s each on 16 vCPUs (AMD EPYC).", "levels of the glass in our DFT code, once with HSE06 and twice with dielectric-dependent PBE0, 6 runs (112 atoms): 210 to 525 s each on 16 vCPUs (AMD EPYC, Intel Xeon).", "melt and quench of the insulator on the channel with PET-MAD, 10 runs (292 atoms): 626 to 8,616 s each on 16 vCPUs (AMD EPYC, Intel Xeon).", "r²SCAN relaxation of the stack in our DFT code, 10 runs (388 atoms): 151 to 370 s each on 16 vCPUs (AMD EPYC, Intel Xeon)."]}